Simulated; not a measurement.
{"subject": "Segregation of Ti in place of Al to the coincidence interface of Al-terminated θ-CuAl2(001) with O-terminated α-quartz SiO2(0001)", "series": ["Guests in place of Al at the coincidence interface of Al-terminated θ-CuAl2(001) with O-terminated α-quartz SiO2(0001), in which the guest changes", "Ti in place of Al at the interfaces of CuAl2 (θ phase), in which the other material or the faces that meet changes"], "method": "Plane-wave PAW r²SCAN, at a cutoff of 540 eV, with no spin–orbit coupling, zero-point energy or entropy. The periodic cell has 175 sites and one guest for every 1.08 nm² of the interface, 8.5 Å from its images. Its size is fixed, and its second interface, whose atoms are held, is 12.2 Å away across the CuAl2. The learned potential PET-MAD proposed forms at the interface from 102 starts. r²SCAN relaxed 7 of those forms, mostly the likeliest to be lowest. The perfect crystal, in a cell of 96 sites, was searched likewise. Throughout, the perfect crystal included, the guest replaces one Al atom. It may prefer another sort of site, which isn't compared here. A guest beside a vacancy wasn't tried, and a large one may lie lower there. Nor was it tried on the sites of the SiO2 or inside that, where it may lie lower. Relaxations ran to 0.015 eV/Å, looser than the program's default, on 4 k-points with a Gaussian smearing of 0.25 eV. Each energy is a single point on 22 k-points, at a smearing of 0.15 eV, with a search for lower electronic states, extrapolated to no smearing. In those the program solves a few k-points and interpolates to the rest, which isn't its default, and the search's trials take a coarser mesh. The other cells' meshes are about as dense. The other methods are such single points on r²SCAN's lowest structures, scaled to their own volume of CuAl2: PBEsol (510 eV, lengths × 1.0011) and RPBE (510 eV, lengths × 1.0199). Neighbours are an element's atoms up to 1.25 times as far as its nearest. A Bader charge is left out where the program warned that the basins are ill-defined. A segregation energy is a form's energy less that of the guest's lowest form in the perfect crystal, so a negative one means that the interface binds it. Whether the guest would dissolve or precipitate isn't tested.", "known_errors": "In our tests on 6 cases at interfaces, twice the area moved the lowest segregation energy by 0.04 eV on average (8% of the mean size, and at most 0.11 eV), and the change in the work of separation by 0.07 eV on average (8% of the mean size, and at most 0.18 eV). Harder searches on other potentials found a form over 0.05 eV lower, in the bulk or at the interface, in none of 20 random cases, and on the faces in 4 of 20. None of those tests had a compound wire or SiO2. ", "lab_check": "Too few measurements could be compared to pass or fail our segregation energies at interfaces. Against the only one, a loosely measured enthalpy at Al's interface with Al₂O₃, r²SCAN bound the guest too weakly, by 57% of the measured size.", "clean_interface": {"method": "r²SCAN", "surface_cells_of_wire_and_partner": [3, 5], "angle_between_their_shortest_lattice_vectors_deg": 15.0, "wire_strain_percent": 0, "partner_principal_strains_percent": [3.5, -0.4], "wire_thickness_A": 12.2, "partner_thickness_A": 10.4, "wire_atoms_in_a_full_layer": 18, "wire_atoms_added_at_the_interface": 0, "wires_outer_layers": [{"atoms": 18, "spacing_from_the_partners_first_layer_A": 1.9}], "pairs_across_the_interface": {"Al-O": {"shortest_A": 1.76, "within_2.24_A": {"pairs_per_nm2": 16.7, "mean_A": 1.89}}, "Al-Si": {"shortest_A": 2.87}, "Cu-O": {"shortest_A": 3.07}, "Cu-Si": {"shortest_A": 4.09}}, "work_of_separation_J_m2": 5.77, "work_of_adhesion_against_a_perfect_face_J_m2": 5.77, "work_of_parting_one_layer_within_the_wire_J_m2": 2.42, "bonds_that_the_partners_bare_face_formed_A": {"O-O": [1.45, 1.6, 1.61, 1.61]}, "partner": "Every layer of it has distorted, by 0.38 to 1.07 Å.", "found_by": "learned potentials' searches over translations and the number of the wire's formula units, with the lowest forms relaxed in r²SCAN. The orientation and termination were chosen, and the interface was kept sharp."}, "in_the_perfect_crystal": [{"form": "in place of Al", "r²SCAN": {"site_without_the_guest": {"neighbours": "4 Cu at a mean 2.56 Å and 11 Al at a mean 3.04 Å", "Voronoi_volume_A3": 15.6}, "guest_to_neighbours_A": {"Cu": [2.66, 2.66, 2.67, 2.67], "Al": [2.69, 2.89, 2.89, 2.96, 2.96, 2.97, 2.97, 3.11, 3.11, 3.29, 3.29]}, "guest_Voronoi_volume_A3": 15.9, "largest_move_of_the_host_A": 0.15, "guest_Bader_charge_e": 1.14, "guest_Hirshfeld_moment_muB": 0.0}, "PBEsol": {"guest_Hirshfeld_moment_muB": 0.0}, "RPBE": {"guest_Hirshfeld_moment_muB": 0.0}}], "at_the_interface": [{"form": "in place of Al, 3.2 Å from the plane", "such_places_per_nm2": 0.93, "r²SCAN": {"site_without_the_guest": {"neighbours": "4 Cu at a mean 2.58 Å and 11 Al at a mean 3.06 Å", "Voronoi_volume_A3": 15.6}, "guest_to_neighbours_A": {"Cu": [2.61, 2.64, 2.67, 2.71], "Al": [2.7, 2.78, 2.83, 2.86, 2.89, 2.95, 3.1, 3.24, 3.34, 3.35]}, "guest_Voronoi_volume_A3": 15.9, "largest_move_of_the_host_A": 0.5, "guest_Hirshfeld_moment_muB": 0.0, "segregation_energy_eV": -0.16}, "PBEsol": {"guest_Hirshfeld_moment_muB": 0.0}, "RPBE": {"guest_Hirshfeld_moment_muB": 0.0}}, {"form": "in place of Al, 1.2 Å from the plane (the tightest site)", "such_places_per_nm2": 0.93, "r²SCAN": {"site_without_the_guest": {"neighbours": "1 O at a mean 1.93 Å, 2 Cu at a mean 2.55 Å and 7 Al at a mean 2.74 Å", "Voronoi_volume_A3": 13.5}, "guest_to_neighbours_A": {"O": [2.08, 2.19], "Al": [2.63, 2.65, 2.76, 2.8, 2.82, 2.88, 2.9], "Cu": [2.64, 2.83], "Si": [2.8]}, "guest_Voronoi_volume_A3": 13.8, "largest_move_of_the_host_A": 0.51, "guest_Hirshfeld_moment_muB": 0.0, "segregation_energy_eV": -0.04}}, {"form": "in place of Al, 3.4 Å from the plane", "such_places_per_nm2": 0.93, "r²SCAN": {"site_without_the_guest": {"neighbours": "4 Cu at a mean 2.55 Å and 10 Al at a mean 3.02 Å", "Voronoi_volume_A3": 16.0}, "guest_off_that_site_A": 0.34, "guest_to_neighbours_A": {"Cu": [2.63, 2.67, 2.69, 2.75], "Al": [2.78, 2.86, 2.89, 2.91, 2.94, 2.94, 3.01, 3.14, 3.37, 3.42]}, "guest_Voronoi_volume_A3": 17.0, "largest_move_of_the_host_A": 0.37, "guest_Hirshfeld_moment_muB": 0.28, "segregation_energy_eV": 0.0}}, {"form": "in place of Al, 3.5 Å from the plane", "such_places_per_nm2": 0.93, "r²SCAN": {"site_without_the_guest": {"neighbours": "4 Cu at a mean 2.51 Å and 9 Al at a mean 3.01 Å", "Voronoi_volume_A3": 15.8}, "guest_off_that_site_A": 0.37, "guest_to_neighbours_A": {"Cu": [2.59, 2.61, 2.61, 2.66], "Al": [2.73, 2.8, 2.81, 2.81, 2.87, 3.01, 3.23, 3.25, 3.26, 3.36]}, "guest_Voronoi_volume_A3": 15.9, "largest_move_of_the_host_A": 0.61, "guest_Bader_charge_e": 1.17, "guest_Hirshfeld_moment_muB": 0.0, "segregation_energy_eV": 0.12}}, {"form": "in place of Al, 3.4 Å from the plane", "such_places_per_nm2": 0.93, "r²SCAN": {"site_without_the_guest": {"neighbours": "4 Cu at a mean 2.59 Å and 9 Al at a mean 3.00 Å", "Voronoi_volume_A3": 16.3}, "guest_to_neighbours_A": {"Cu": [2.6, 2.64, 2.71, 2.78], "Al": [2.77, 2.8, 2.86, 2.9, 3.01, 3.03, 3.08, 3.19, 3.2, 3.26]}, "guest_Voronoi_volume_A3": 16.8, "largest_move_of_the_host_A": 0.94, "guest_Hirshfeld_moment_muB": 0.0, "segregation_energy_eV": 0.13}}, {"form": "in place of Al, 3.3 Å from the plane", "such_places_per_nm2": 0.93, "r²SCAN": {"site_without_the_guest": {"neighbours": "4 Cu at a mean 2.62 Å and 11 Al at a mean 3.12 Å", "Voronoi_volume_A3": 17.0}, "guest_off_that_site_A": 0.59, "guest_to_neighbours_A": {"Cu": [2.75, 2.77, 2.85, 2.93], "Al": [2.77, 2.84, 2.93, 2.98, 3.04, 3.07, 3.09, 3.19, 3.22]}, "guest_Voronoi_volume_A3": 18.1, "largest_move_of_the_host_A": 0.54, "guest_Hirshfeld_moment_muB": 0.77, "segregation_energy_eV": 0.2}}, {"form": "in place of Al, 3.3 Å from the plane (the roomiest site)", "such_places_per_nm2": 0.93, "r²SCAN": {"site_without_the_guest": {"neighbours": "4 Cu at a mean 2.59 Å and 8 Al at a mean 3.07 Å", "Voronoi_volume_A3": 17.8}, "guest_to_neighbours_A": {"Cu": [2.6, 2.61, 2.67, 2.73], "Al": [2.83, 2.84, 2.87, 2.95, 3.13, 3.15, 3.22, 3.24, 3.32, 3.45]}, "guest_Voronoi_volume_A3": 17.9, "largest_move_of_the_host_A": 0.44, "guest_Hirshfeld_moment_muB": 0.0, "segregation_energy_eV": 0.27}}], "lowest_form": {"segregation_energy_eV": {"r²SCAN": -0.16, "PBEsol": -0.21, "RPBE": -0.2}, "agreement": "The methods agree on the sign. In r²SCAN, PBEsol and RPBE the interface binds the guest. They span 0.05 eV, or 24% of the largest."}, "cohesion": {"method": "The cell is parted between its two materials by 13 Å of vacuum, with a dipole correction, and relaxed. The change in the work of separation is the guest's energy on the faces less that in its lowest form at the interface (Rice and Wang's measure), so a positive one strengthens it and a negative one embrittles it. This is ideal brittle parting, with no plasticity, and it matters only as far as the guest gathers there. r²SCAN relaxed 4 of the potential's forms on the faces. The two materials stay joined at the cell's second interface.", "lab_check": "This sort missed its lab check, of the sign of a guest's effect on adhesion. With the guest in the lowest form that counted on either face, r²SCAN (in some cases r²SCAN+rVV10) had the right sign in 12 of 13 cases where it lowers a measured adhesion, and in 6 of 11 where it raises one (3 of 11 before we found values on oxides' faces unsound, and stopped counting them). With the guest kept on the wire's face those were 9 of 13 and 9 of 11. Most of the measurements are loose, and a bare face can be far more reactive than a real one.", "doubts": ["The bare oxygen-rich face is far more reactive than a real one, and the lowest way of pairing its oxygens wasn't searched for.", "Some of these results are doubtful; see the notes after them."], "with_the_guest_on_the_face_of_the_wire": {"form": "in place of Al, 2.2 Å beneath the outermost plane of the face of CuAl2", "r²SCAN": {"site_without_the_guest": {"neighbours": "4 Cu at a mean 2.58 Å and 11 Al at a mean 2.99 Å", "Voronoi_volume_A3": 15.1}, "guest_to_neighbours_A": {"Cu": [2.6, 2.61, 2.63, 2.65], "Al": [2.76, 2.81, 2.85, 2.91, 2.96, 3.01, 3.05, 3.07, 3.14, 3.19, 3.2]}, "guest_Voronoi_volume_A3": 15.5, "largest_move_of_the_host_A": 0.32, "guest_Hirshfeld_moment_muB": 0.0, "change_in_work_function_eV": 0.02, "segregation_energy_eV": -0.07}, "PBEsol": {"guest_Hirshfeld_moment_muB": 0.0}, "RPBE": {"guest_Hirshfeld_moment_muB": 0.0}, "change_in_work_of_separation_eV_per_guest": {"r²SCAN": 0.09, "PBEsol": 0.17, "RPBE": 0.13}, "at_this_coverage": {"r²SCAN": {"J_m2": 0.01, "percent_of_the_clean_work": 0.2}}, "agreement": "The methods agree on the sign. In r²SCAN, PBEsol and RPBE it raises the work of this parting, which may not be the easiest. They span 0.08 eV, or 47% of the largest."}, "with_the_guest_on_the_face_of_the_other_material": "No value is given. That parting may be the easier one.", "notes_on_the_results": {"doubts": ["In r²SCAN, PBEsol and RPBE, on the faces, the cell without the guest is magnetic, and the guest can change its moments.", "The clean CuAl2 parts more easily within itself, so this isn't where the joint would break, and its own atoms may also gain by staying on the other face.", "So its faces are metastable, and the value of a guest that disturbs them is unsure by up to about 2.6 eV."]}}, "structure": {"about": "The lowest form at the interface, relaxed in r²SCAN, in Å, from the guest outwards. The interface is normal to z.", "cell": [[6.001, 6.001, 0.0], [-12.001, 6.001, 0.0], [0.117, 0.661, 22.618]], "atoms": "Ti 0.00 0.00 0.00; Cu 2.01 -1.09 1.25; Cu 1.90 -1.13 -1.45; Cu -1.25 1.94 -1.34; Al 0.35 0.50 2.63; Cu -1.29 2.05 1.22; Al -2.02 -0.52 1.84; Al -1.96 -1.96 -0.54; Al 0.85 0.91 -2.58; Al 0.82 2.75 -0.29; Al 2.81 0.86 -0.28; Al -0.10 -2.38 1.99; Al 0.89 -3.09 -0.37; Al -0.16 -1.97 -2.69; Al -3.24 0.85 -0.17; Al -2.14 -0.11 -2.65; O -0.36 -0.10 4.16; Al 0.36 3.40 2.40; O 0.94 2.03 3.55; Cu -1.16 1.91 -3.79; Cu -4.12 -1.40 0.88; Al 3.88 -2.12 -0.32; Cu 1.86 -1.09 -3.90; Al -2.68 -3.07 1.88; Al 3.89 0.20 2.24; O -2.85 -0.12 3.52; Al -2.14 4.06 -0.27; Cu -4.17 -1.17 -1.54; Al 3.93 -0.21 -2.67; Al -0.24 3.98 -2.66; Al 2.79 2.83 -2.73; O 0.55 -3.73 3.29; Al 2.87 -3.08 -2.76; Al -3.26 2.86 -2.58; O 3.41 1.76 3.33; Si -1.81 0.14 4.76; Al -0.14 -0.06 -5.11; Cu 4.91 1.79 0.64; Al -2.67 3.83 2.48; Al -4.51 0.05 2.76; Si 2.27 1.84 4.49; Al 4.08 -2.53 2.52; Cu 4.83 1.89 -1.66; O 1.70 -2.05 4.95; Al 0.93 2.73 -4.82; Al -2.08 -2.00 -4.92; Al 2.85 -4.92 -0.45; Al 2.96 0.82 -4.88; Al 0.91 -4.98 -2.77; Cu -1.10 -4.03 -4.01; Al 5.80 -0.19 -0.51; O 2.40 0.46 5.29; Al -5.08 0.91 -2.73; Si 1.75 -3.55 4.38; Al -5.11 2.99 -0.27; Cu -4.20 -1.07 -4.05; O -2.10 1.64 5.31; Al 0.78 -2.98 -5.13; Al -3.26 1.08 -4.97; O 3.11 -3.83 3.49; Al -6.08 -0.14 -0.25; Al -5.30 2.38 2.36; O -2.10 -0.85 6.00; O -4.02 3.45 3.62; Cu 4.87 -4.10 0.81; Si 2.10 -0.93 6.04; Cu 4.94 -4.09 -1.58; Al -2.23 3.86 -4.89; Cu -1.20 1.92 -6.26; O 2.37 3.11 5.46; O -2.03 5.32 3.57; O -5.52 -1.22 3.68; Al 3.47 -5.33 2.34; Al 5.85 -2.05 -2.77; Cu 1.78 -1.01 -6.47; Al 6.48 0.78 2.08; Al 3.76 -2.11 -5.38; O -0.95 3.93 5.68; Si -1.45 2.59 6.44; O 5.55 -2.71 3.62; O 0.93 -0.66 7.11; Al 1.81 1.50 -6.99; O -0.25 1.75 7.16; O 1.71 -4.59 5.60; Cu 4.88 -4.04 -3.98; Al -1.91 -0.79 -7.22; Si -2.83 -2.12 6.64; Al 2.78 -4.92 -4.97; Al 5.77 -0.06 -5.11; O 3.45 -1.46 6.76; Cu 0.00 0.36 -7.86; Si -5.26 3.72 4.65; Al -5.18 3.02 -5.24; Cu 7.96 -0.79 0.97; O -1.74 -3.15 7.21; Si 0.26 0.49 8.04; Al -6.28 -0.14 -5.06; Cu 7.87 -1.02 -1.50; Cu -3.90 -2.06 -6.80; Cu 3.96 0.07 -7.15; Cu 2.23 -3.62 -6.98; O -5.09 2.67 5.86; Si -6.79 -0.86 4.64; O 6.46 -0.81 5.25; Al 0.42 -2.24 -8.14; O -6.54 0.52 5.41; O -2.52 3.05 7.54; Al -8.10 -0.09 -2.73; Al -2.79 1.79 -8.03; Al -1.78 4.29 -7.40; Cu 0.16 -4.79 -7.36; Cu 7.81 -1.04 -3.95; O -3.88 -1.65 7.76; O -0.93 -0.26 8.82; Al -1.96 -3.52 -7.96; Si -5.99 1.51 6.56; Cu 4.83 -4.18 -6.48; Si 3.95 -2.53 7.87; O -5.10 0.69 7.61; O 1.38 1.06 9.06; Al 0.60 3.23 -8.76; Cu -5.77 -0.48 -7.41; O 4.74 -3.78 7.22; O 5.87 0.78 7.37; Si 7.03 0.19 6.41; O 2.67 -3.22 8.55; Al 5.78 -1.58 -7.41; Cu -3.79 -0.40 -8.81; O 0.10 -3.17 9.06; Si -4.53 -0.43 8.62; O -0.02 1.78 -9.67; Al 3.82 -2.93 -8.59; Si 5.07 1.91 8.23; Si -3.35 4.22 8.28; Al -5.41 1.91 -8.17; O 0.76 -1.80 -9.82; Cu -4.02 3.90 -8.41; O 4.00 1.22 9.23; O -3.40 0.24 9.57; O -2.61 1.28 -9.74; Cu 7.91 -0.73 -6.41; Si -1.87 0.06 10.11; O 4.91 -1.72 8.87; Si 1.57 -3.10 9.73; Al 3.93 0.18 -9.66; Si 2.60 1.49 10.00; Al 2.66 -5.50 -8.57; O 3.58 2.11 -9.75; O 3.41 -1.75 -9.91; O -4.59 3.45 8.99; O 1.91 -1.69 10.46; O -2.38 5.02 9.29; Si -1.34 1.72 -10.62; O -1.18 1.36 10.74; O 8.12 -0.65 7.24; Si 2.01 -1.59 -10.76; O -4.30 -2.07 -10.05; O -5.75 -1.04 9.49; O 2.49 3.01 10.50; O -5.64 0.91 -9.65; O 3.82 -4.48 -9.69; O -1.89 -1.12 11.22; O 2.44 -0.02 -11.19; Si -1.14 5.06 10.32; Si -3.10 -2.83 -10.82; O 1.71 -4.30 10.77; O -1.45 3.21 -11.25; Si 6.15 -2.02 9.88; O 5.39 0.33 -10.53; O 6.71 -0.71 10.58; O 7.85 -0.48 -9.83; O 5.58 -3.09 10.92; Si -6.88 1.08 -10.64; Si 6.82 -0.13 -11.03; O -7.17 0.44 11.14"}, "run_times": ["relaxations with the learned potential PET-MAD, which propose the guest's sites, 3 runs (96 to 175 atoms): 72 to 781 s each on 16 vCPUs (AMD EPYC, Intel Xeon).", "r²SCAN relaxation, 8 runs (96 to 175 atoms): 90 to 821 s each on 8 vCPUs (AMD EPYC, Intel Xeon).", "r²SCAN single point, with a search for lower electronic states, in the DFT code (96 atoms): 303 s on 8 vCPUs (AMD EPYC).", "r²SCAN single point, with a search for lower electronic states, in the DFT code (96 atoms): 342 s on 16 vCPUs (Intel Xeon).", "PBEsol stresses of the perfect crystal, for its lattice, in the DFT code (6 atoms): 51 s on 16 vCPUs (AMD EPYC).", "PBEsol single point, with a search for lower electronic states, in the DFT code, 2 runs (96 atoms): 140 to 244 s each on 8 vCPUs (AMD EPYC).", "RPBE stresses of the perfect crystal, for its lattice, in the DFT code (6 atoms): 49 s on 16 vCPUs (AMD EPYC).", "RPBE single point, with a search for lower electronic states, in the DFT code, 2 runs (96 atoms): 136 to 435 s each on 8 vCPUs (AMD EPYC).", "r²SCAN relaxation, 8 runs (175 atoms): 443 to 1,283 s each on 16 vCPUs (AMD EPYC, AMD EPYC 9755, Intel Xeon).", "r²SCAN single point, with a search for lower electronic states, in the DFT code, 12 runs (175 atoms): 35 to 109 s each on one H100.", "PBEsol single point, with a search for lower electronic states, in the DFT code, 3 runs (175 atoms): 25 to 57 s each on one H100.", "PBEsol single point, with a search for lower electronic states, in the DFT code, 2 runs (175 atoms): 20 to 58 s each on one H200.", "RPBE single point, with a search for lower electronic states, in the DFT code, 4 runs (175 atoms): 29 to 63 s each on one H100.", "r²SCAN relaxation (175 atoms): 36 s on one H200.", "r²SCAN relaxation, 4 runs (175 atoms): 32 to 35 s each on one H100.", "RPBE single point, with a search for lower electronic states, in the DFT code (175 atoms): 57 s on one H200."]}